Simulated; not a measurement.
{"title": "Dissociative adsorption, on bare Ag(111): MoO₂Cl₂ dissociates at its bond to Cl", "sort": "dissociative adsorption", "process": "Steps of this sort occur in chemical vapour and atomic layer deposition. These molecules and this surface are one of many combinations that were calculated for comparison, and need not be a working process.", "equation": "MoO₂Cl₂ → MoO₂Cl* + Cl*", "notation": "A star marks what is bound to the surface.", "surface": "bare Ag(111)", "molecules": ["MoO₂Cl₂, dichlorodioxomolybdenum"], "series": [{"series": "on several surfaces: MoO₂Cl₂ dissociates at its bond to Cl", "what_changes": "the surface", "here": "bare Ag(111)"}, {"series": "on bare Ag(111): a precursor of Mo dissociates at its bond to Cl", "what_changes": "the rest of the precursor", "here": "MoO₂Cl₂"}], "method": {"slab": "The slab was cut from the bulk crystal, with 4 atomic layers. The lowest 2 are held at the bulk's places. The cell has r²SCAN+rVV10's own lattice constants. For this record DFT relaxed all but the 32 held atoms of the slab's 64 (Ag₆₄), in a periodic cell of 11.53 by 11.53 Å at 120° (1.15 nm²) that is 25 Å high.", "dft": "Plane-wave PAW DFT in our DFT code, with a cutoff of 540 eV (around which the plane waves fade out), a 4×4 mesh of k-points shifted from Γ by 0.5 and 0.5 of a step, Gaussian smearing of 0.2 eV and a dipole correction. Each gas is one molecule in a box, at the same cutoff. Structures were converged on r²SCAN+rVV10's own forces, to 0.03 eV/Å unless a doubt says otherwise, by our optimiser, in which a learned potential only chooses the next point. Each energy is then a single point with a search for lower electronic states, magnetic ones included. The values in rev-vdW-DF2 and RPBE are such single points on r²SCAN+rVV10's structures, and not those methods' own minima or saddles. RPBE has no dispersion term, so can put a state that dispersion binds, as it does a large adsorbed molecule, far too high.", "search": "Paths were searched with the potential PET-MAD (PET-MAD-S 1.6, learned from r²SCAN without spin), with D3(BJ) added. From 6 choices of reacting atoms it relaxed 223 poses with the bonds half made, tried to climb from 36 of them to saddles, and drove the bonds from 20 other starts, and found 19 paths, repeats included. The choices were of these sorts: over one Ag atom; with the molecule's Mo brought to an Ag atom bonded to nine Ag, and its Cl to an Ag atom bonded to nine Ag; with only the ligand brought to an Ag atom bonded to nine Ag. A second learned potential made 187 further searches for saddles and relaxed 200 poses of the adsorbed gas. 6 of the lowest paths were then tried in DFT. The record gives one that runs downhill from the gas if there is one, and otherwise the lowest, preferring those without side reactions. Each saddle has a negative curvature in DFT, and was followed down on both sides. A lower path, or another reaction altogether, may exist. Any barrier between the gas and the path's start wasn't searched for in DFT.", "zero_point_terms": "They are harmonic, from the vibrations of 6 atoms at and around the reacting bonds, with all the others held. Each is for r²SCAN+rVV10's own states, and needn't suit a method whose value is between others.", "warnings": "The optimiser's points go through the program's interface for dynamics, which can warn of a trajectory's energy whenever the search jumps to an unrelated structure. A real change of electronic state at a given structure shows against its single point, and is then listed as a doubt."}, "known_errors": ["This sort of step missed our check against measurements. Against 10 barriers from the gas to the dissociation of H₂, CH₄ and NH₃ on elemental metals, derived from experiments, r²SCAN+rVV10 was off by 0.34 eV on average (55% of their mean size), and too low in 9. Of 24 differences over 0.3 eV between those cases, r²SCAN+rVV10 had the right sign in 24, and was off by 0.26 eV (35%) on average. Most of the references are for a rigid face, where ours relaxes. That of H₂ on Ru is on the way in from the gas, where ours is a later saddle. No precursor was checked.", "In 97 random steps of this kind, searched with one potential, a second search with twice the tries found a path more than 0.1 eV lower, or one with no barrier, in 16, where barriers averaged 0.9 eV. Three slower ones hadn't ended, and neither search can find a mechanism that wasn't among its routes.", "On our structures, mostly of non-metals, VASP's single points repeated 133 of r²SCAN+rVV10's barriers to 0.008 eV on average (1% of their mean size), and 159 reaction energies to 0.012 eV (1%). A finer k-mesh moved such values by under 0.01 eV on average (under 1%), and by 0.17 eV at most.", "Energies are electronic ones, extrapolated to no smearing, with no zero-point, thermal or entropy terms and no spin–orbit coupling. They hold for this slab and coverage, and the slab's size wasn't varied for this case."], "doubts": ["Some of these results are doubtful; see the notes after them."], "reacting_bonds": {"site_and_mechanism": "with only the ligand brought to an Ag atom bonded to nine Ag", "bonds_to_break": ["Mo65–Cl69"], "pairs_that_the_search_drew_together": ["Cl69–Ag53"]}, "outcome": "Two saddles were found on the path.", "values": [{"quantity": "barrier", "definition": "The energy of saddle 1 less that of the path's start. It's the path's largest rise from a minimum to a later saddle. In rev-vdW-DF2 and RPBE, another of the path's saddles or minima gives a larger value, which is the one given.", "eV": {"r²SCAN+rVV10": 0.09, "rev-vdW-DF2": 0.12, "RPBE": 0.19}, "agreement": "The slab's 2 methods with dispersion span 0.03 eV.", "zero_point_term_to_add_eV": {"r²SCAN+rVV10": -0.01}}, {"quantity": "saddle's energy from the gas", "definition": "The energy of saddle 1 less that of the reactants apart. It's negative where the saddle lies below the gas's level. In rev-vdW-DF2 and RPBE, another of the path's saddles or minima gives a larger value, which is the one given.", "eV": {"r²SCAN+rVV10": -0.87, "rev-vdW-DF2": -0.39, "RPBE": 0.8}, "agreement": "The slab's 2 methods with dispersion agree on the sign, and span 0.48 eV, or 55% of r²SCAN+rVV10's value. RPBE, without dispersion, has the opposite sign to r²SCAN+rVV10.", "zero_point_term_to_add_eV": {"r²SCAN+rVV10": -0.02}}, {"quantity": "reverse barrier", "definition": "The energy of saddle 1 less that of the path's end. It's the largest such rise on the way back from the path's end. In rev-vdW-DF2 and RPBE, another of the path's saddles or minima gives a larger value, which is the one given.", "eV": {"r²SCAN+rVV10": 0.12, "rev-vdW-DF2": 0.09, "RPBE": 0.09}, "agreement": "The slab's 2 methods with dispersion span 0.03 eV, or 25% of r²SCAN+rVV10's value.", "zero_point_term_to_add_eV": {"r²SCAN+rVV10": 0.0}}, {"quantity": "largest rise", "definition": "Each method's own largest rise from one state to a later one, between the reactants and the products, among the states that it calculated. In r²SCAN+rVV10 it's from the path's start to saddle 1.", "eV": {"r²SCAN+rVV10": 0.09, "rev-vdW-DF2": 0.12, "RPBE": 0.8}, "agreement": "The slab's 2 methods with dispersion span 0.03 eV.", "zero_point_term_to_add_eV": {"r²SCAN+rVV10": -0.01}}, {"quantity": "adsorption energy", "definition": "The energy of intermediate 1 less that of the reactants apart. It's negative where the gas binds, before it reacts. Only places near the reacting sites were searched.", "eV": {"r²SCAN+rVV10": -0.96, "rev-vdW-DF2": -0.49, "RPBE": 0.71}, "agreement": "The slab's 2 methods with dispersion agree on the sign, and span 0.47 eV, or 49% of r²SCAN+rVV10's value. RPBE, without dispersion, has the opposite sign to r²SCAN+rVV10.", "zero_point_term_to_add_eV": {"r²SCAN+rVV10": -0.01}}, {"quantity": "reaction energy", "definition": "The energy of the path's end less that of the reactants apart. It's negative where the step releases energy. The product is the minimum in which this path ends, and may not be the lowest.", "eV": {"r²SCAN+rVV10": -0.98, "rev-vdW-DF2": -0.48, "RPBE": 0.71}, "agreement": "The slab's 2 methods with dispersion agree on the sign, and span 0.50 eV, or 51% of r²SCAN+rVV10's value. RPBE, without dispersion, has the opposite sign to r²SCAN+rVV10.", "zero_point_term_to_add_eV": {"r²SCAN+rVV10": -0.02}}], "rate_constants": {"about": "log₁₀ of rates in s⁻¹ over one saddle at one site, by harmonic transition-state theory. Each takes its method's energies, and r²SCAN+rVV10's quantum vibrations of the atoms that the zero-point terms cover, with those under 50 cm⁻¹ raised to that. The spread is that of the methods with dispersion. It isn't the whole error, since tunnelling, other paths, anharmonic motion and the other atoms' entropy are left out. None is given where a barrier is too low for the theory, or from a molecule that the method binds by under 3kT. They haven't been checked against measurements, and aren't rates of growth or etching.", "tables": [{"of": "From the gas over saddle 1. It's for a free site and an ideal gas at 1 Torr, and holds while adsorbed molecules mostly desorb again. None is given where they would mostly fill the site. In RPBE another saddle or minimum gives a larger rise, so there the step is probably slower.", "rates": [{"celsius": 300, "log10_per_second": {"r²SCAN+rVV10": null, "rev-vdW-DF2": 4.1, "RPBE": -6.0}}, {"celsius": 400, "log10_per_second": {"r²SCAN+rVV10": null, "rev-vdW-DF2": 3.7, "RPBE": -4.9}}]}, {"of": "From the path's start over saddle 1. The molecule can desorb instead, so this doesn't rank gases by how readily they react. In RPBE another saddle or minimum gives a larger rise, so there the step is probably slower.", "rates": [{"celsius": 100, "log10_per_second": {"r²SCAN+rVV10": 11.2, "rev-vdW-DF2": 11.1, "RPBE": null}, "spread_in_decades": 0.1}, {"celsius": 200, "log10_per_second": {"r²SCAN+rVV10": 11.4, "rev-vdW-DF2": 11.3, "RPBE": null}, "spread_in_decades": 0.1}, {"celsius": 300, "log10_per_second": {"r²SCAN+rVV10": 11.6, "rev-vdW-DF2": 11.5, "RPBE": null}, "spread_in_decades": 0.1}, {"celsius": 400, "log10_per_second": {"r²SCAN+rVV10": 11.7, "rev-vdW-DF2": 11.6, "RPBE": null}, "spread_in_decades": 0.1}]}, {"of": "Backwards from the path's end over saddle 1. In RPBE another saddle or minimum gives a larger rise, so there the step is probably slower.", "rates": [{"celsius": 100, "log10_per_second": {"r²SCAN+rVV10": 10.4, "rev-vdW-DF2": 11.1, "RPBE": null}, "spread_in_decades": 0.7}, {"celsius": 200, "log10_per_second": {"r²SCAN+rVV10": 10.7, "rev-vdW-DF2": 11.2, "RPBE": null}, "spread_in_decades": 0.5}, {"celsius": 300, "log10_per_second": {"r²SCAN+rVV10": 10.9, "rev-vdW-DF2": 11.4, "RPBE": null}, "spread_in_decades": 0.5}, {"celsius": 400, "log10_per_second": {"r²SCAN+rVV10": 11.1, "rev-vdW-DF2": 11.5, "RPBE": null}, "spread_in_decades": 0.4}]}]}, "notes": ["A separate search over sites and conformers found no product of this equation alone that lies more than 0.05 eV below this path's.", "In the potential, 3 of the 19 paths that were found reached the product with no saddle."], "states": {"about": "All of these are r²SCAN+rVV10's, unless a key names another method. An atom's number is its place in the cell, and a bonded neighbour is any atom within about 1.3 times the sum of the covalent radii, which at a saddle can be a mere contact. Energies count from the surface before the step, with any arriving gas far away. An imaginary wavenumber is from DFT's curvature along a direction that the optimiser's model gave, so its size is a lower limit. Atoms' moments are Hirshfeld's. Where a molecule has no bound empty level, its LUMO is a state of its box. A d band's centre is taken from 10 eV below the Fermi level to 5 eV above. The dipole is the whole cell's, and is positive where its positive end is on top.", "in_order": [{"state": "the surface before the step", "is": "a minimum", "bonded_neighbours_Å": {"Ag53": "9 Ag at 2.87 to 2.88"}, "bader_charges_e": {"Ag53": -0.02}, "work_function_eV": 4.51, "d_band_centres_from_the_fermi_level_eV": {"Ag53": -4.42}, "dipole_e_Å": 0.0}, {"state": "the arriving gas", "is": "a molecule of MoO₂Cl₂", "lengths_Å": {"Mo65–Cl69": 2.25}, "bonded_neighbours_Å": {"Mo65": "O66 1.68, O67 1.68, Cl69 2.25, Cl68 2.25", "Cl69": "Mo65 2.25"}, "bader_charges_e": {"Mo65": 2.46, "Cl69": -0.48}, "homo_lumo_gap_eV": {"r²SCAN+rVV10": 4.18}}, {"state": "the path's start", "is": "a minimum", "energy_eV": -0.96, "lengths_Å": {"Mo65–Cl69": 2.48, "Cl69–Ag53": 3.05}, "bonded_neighbours_Å": {"Ag53": "9 Ag at 2.85 to 2.93", "Mo65": "O67 1.72, O66 1.72, Cl68 2.28, Cl69 2.48, Ag49 2.91, Ag61 3.29, Ag64 3.32", "Cl69": "Mo65 2.48, Ag49 2.79"}, "bader_charges_e": {"Ag53": 0.06, "Mo65": 2.19, "Cl69": -0.59, "sum over the atoms from the gas": -0.65}, "moments_muB": {"cell": 0.33, "Ag53": 0.0, "Mo65": 0.24, "Cl69": 0.02}, "work_function_eV": 5.3, "dipole_e_Å": -0.49, "other_bonds_since_the_reactants": "Ag49–Mo65, Ag49–Cl69, Ag61–Mo65, Ag61–O66, Ag64–Mo65 and Ag64–O67 formed"}, {"state": "saddle 1", "is": "a saddle", "energy_eV": -0.87, "lengths_Å": {"Mo65–Cl69": 2.51, "Cl69–Ag53": 2.82}, "imaginary_wavenumber_per_cm": 43, "bonded_neighbours_Å": {"Ag53": "Cl69 2.82, 9 Ag at 2.85 to 2.94", "Mo65": "O67 1.71, O66 1.72, Cl68 2.28, Cl69 2.51, Ag49 2.84, Ag64 3.28", "Cl69": "Mo65 2.51, Ag53 2.82"}, "bader_charges_e": {"Ag53": 0.09, "Mo65": 2.18, "Cl69": -0.59, "sum over the atoms from the gas": -0.68}, "work_function_eV": 5.31, "dipole_e_Å": -0.49, "other_bonds_since_the_reactants": "Ag49–Mo65 and Ag64–Mo65 formed"}, {"state": "intermediate 1", "is": "a minimum", "energy_eV": -0.96, "lengths_Å": {"Mo65–Cl69": 2.59, "Cl69–Ag53": 2.73}, "bonded_neighbours_Å": {"Ag53": "Cl69 2.73, 9 Ag at 2.85 to 2.98", "Mo65": "O67 1.71, O66 1.72, Cl68 2.28, Cl69 2.59, Ag49 2.86, Ag52 3.15, Ag64 3.26", "Cl69": "Mo65 2.59, Ag53 2.73, Ag54 2.82"}, "bader_charges_e": {"Ag53": 0.11, "Mo65": 2.14, "Cl69": -0.59, "sum over the atoms from the gas": -0.69}, "work_function_eV": 5.31, "dipole_e_Å": -0.49, "other_bonds_since_the_reactants": "Ag49–Mo65, Ag52–Mo65, Ag52–O67, Ag54–Cl69, Ag64–Mo65 and Ag64–O66 formed"}, {"state": "saddle 2", "is": "a saddle", "energy_eV": -0.88, "lengths_Å": {"Mo65–Cl69": 3.33, "Cl69–Ag53": 2.56}, "imaginary_wavenumber_per_cm": 62, "bonded_neighbours_Å": {"Ag53": "Cl69 2.56, 9 Ag at 2.81 to 3.02", "Mo65": "O67 1.70, O66 1.71, Cl68 2.25, Ag49 2.75, Ag64 3.12, Ag52 3.15", "Cl69": "Ag53 2.56, Ag54 2.59"}, "bader_charges_e": {"Ag53": 0.14, "Mo65": 2.06, "Cl69": -0.57, "sum over the atoms from the gas": -0.71}, "work_function_eV": 5.19, "dipole_e_Å": -0.42, "other_bonds_since_the_reactants": "Ag49–Mo65, Ag52–Mo65, Ag54–Cl69, Ag64–Mo65 and Ag64–O66 formed"}, {"state": "the path's end", "is": "a minimum", "energy_eV": -0.98, "lengths_Å": {"Mo65–Cl69": 4.21, "Cl69–Ag53": 2.62}, "bonded_neighbours_Å": {"Ag53": "Cl69 2.62, 9 Ag at 2.83 to 2.99", "Mo65": "O67 1.71, O66 1.71, Cl68 2.25, Ag49 2.74, Ag64 3.02, Ag52 3.06", "Cl69": "Ag58 2.61, Ag53 2.62, Ag54 2.64"}, "bader_charges_e": {"Ag53": 0.14, "Mo65": 2.03, "Cl69": -0.55, "sum over the atoms from the gas": -0.74}, "work_function_eV": 5.17, "dipole_e_Å": -0.4, "other_bonds_since_the_reactants": "Ag49–Mo65, Ag52–Mo65, Ag54–Cl69, Ag58–Cl69 and Ag64–Mo65 formed"}]}, "structures": {"about": "Positions in Å of the reacting groups and the atoms that hold them, with the vacuum along +z. The slab is periodic in its plane, so two bonded atoms may be printed a cell apart. The minima and saddles are r²SCAN+rVV10's.", "the path's start": "Ag49 -0.02 6.65 13.00; Ag52 1.46 4.14 13.01; Ag53 2.90 6.65 13.05; Ag54 1.44 9.18 13.05; Ag58 4.32 9.16 13.03; Ag61 -2.91 6.68 13.07; Ag64 -1.45 4.14 13.07; Mo65 -1.00 6.12 15.69; O66 -2.52 6.88 15.43; O67 -1.11 4.43 15.44; Cl68 -0.57 6.39 17.92; Cl69 1.15 7.34 15.44", "saddle 1": "Ag49 -0.01 6.67 12.96; Ag52 1.43 4.16 13.07; Ag53 2.92 6.66 13.06; Ag54 1.44 9.19 13.05; Ag58 4.34 9.16 13.03; Ag61 -2.89 6.67 13.11; Ag64 -1.46 4.13 13.01; Mo65 -0.35 5.77 15.62; O66 -2.05 5.89 15.34; O67 0.18 4.16 15.43; Cl68 -0.14 6.35 17.82; Cl69 1.51 7.44 15.37", "saddle 2": "Ag49 -0.06 6.67 13.00; Ag52 1.45 4.15 13.09; Ag53 2.93 6.61 13.03; Ag54 1.39 9.20 13.06; Ag58 4.34 9.16 13.05; Ag61 -2.90 6.68 13.06; Ag64 -1.46 4.15 13.06; Mo65 -0.05 5.51 15.50; O66 -1.33 4.38 15.47; O67 1.41 4.64 15.60; Cl68 -0.51 7.01 17.11; Cl69 2.24 7.89 15.13", "the path's end": "Ag49 -0.05 6.66 12.99; Ag52 1.44 4.15 13.07; Ag53 2.89 6.61 13.06; Ag54 1.37 9.18 13.08; Ag58 4.39 9.20 13.06; Ag61 -2.90 6.67 13.06; Ag64 -1.48 4.15 13.07; Mo65 -0.07 5.39 15.43; O66 -1.36 4.29 15.54; O67 1.43 4.59 15.59; Cl68 -0.34 7.19 16.76; Cl69 2.92 8.34 15.04"}, "notes_on_the_results": {"doubts": ["At saddle 1 none of the step's own bonds is clearly forming or breaking: each is either well beyond a bond's length or little changed by the unstable mode, in which O67 moves most. So it's either a very loose saddle or that of another motion on the way, such as a group's turning. Values that rest on it are this path's, and a better path may lie lower."]}, "run_times": ["search for the step's paths with the learned potential PET-MAD and D3(BJ) (69 atoms): 2,088 s on 16 vCPUs (Intel Xeon).", "first guesses at the step's saddles with the learned potential PET-MAD and D3(BJ) (69 atoms): 292 s on 16 vCPUs (AMD EPYC).", "searches for saddles and their ends with a learned potential, and not DFT, 3 runs (69 atoms): 37 to 145 s each on one shared H100.", "turning groups about their bonds, with no energies: 2 s on 4 vCPUs (Intel Xeon).", "relaxations with a learned potential, and not DFT, 2 runs (69 atoms): 21 to 37 s each on one shared H100.", "checks of the proposed structures with the learned potential PET-MAD and D3(BJ), 2 runs (69 atoms): 11 to 66 s each on 8 vCPUs (AMD EPYC, Intel Xeon).", "r²SCAN+rVV10 relaxation in our DFT code, with the learned potential PET-MAD choosing the steps, 9 runs (64 to 69 atoms): 189 to 816 s each on 16 vCPUs (AMD EPYC, Intel Xeon).", "r²SCAN+rVV10 single point in our DFT code, with a search for lower electronic states, 8 runs (64 to 69 atoms): 741 to 3,608 s each on 16 vCPUs (AMD EPYC, Intel Xeon).", "r²SCAN+rVV10 relaxation of a molecule in our DFT code, with the learned potential PET-MAD choosing the steps (5 atoms): 17 s on 8 vCPUs (AMD EPYC).", "r²SCAN+rVV10 single point of a molecule in our DFT code, with a search for lower electronic states (5 atoms): 25 s on 8 vCPUs (AMD EPYC).", "r²SCAN+rVV10 search for saddles and their ends in our DFT code, with the learned potential PET-MAD choosing the steps (69 atoms): 31,305 s on 16 vCPUs (Intel Xeon).", "a run of our DFT code that needed more memory, 6 runs (69 atoms): 532 to 5,072 s each on 16 vCPUs (AMD EPYC, Intel Xeon).", "r²SCAN+rVV10 single point in our DFT code, with a search for lower electronic states, 6 runs (69 atoms): 618 to 2,039 s each on 32 vCPUs (AMD EPYC, AMD EPYC 9755, Intel Xeon).", "search for the lowest product with the learned potential PET-MAD and D3(BJ) (69 atoms): 447 s on 16 vCPUs (AMD EPYC).", "rev-vdW-DF2 single point of a molecule in our DFT code, with a search for lower electronic states (5 atoms): 18 s on 8 vCPUs (AMD EPYC).", "RPBE single point of a molecule in our DFT code, with a search for lower electronic states (5 atoms): 9 s on 8 vCPUs (AMD EPYC).", "rev-vdW-DF2 single point in our DFT code, with a search for lower electronic states (64 atoms): 342 s on 16 vCPUs (AMD EPYC).", "RPBE single point in our DFT code, with a search for lower electronic states (64 atoms): 457 s on 16 vCPUs (Intel Xeon).", "rev-vdW-DF2 single points on 5 structures in our DFT code, with a search for lower electronic states (69 atoms): 1,731 s on 32 vCPUs (Intel Xeon).", "RPBE single points on 5 structures in our DFT code, with a search for lower electronic states (69 atoms): 3,027 s on 32 vCPUs (Intel Xeon).", "r²SCAN+rVV10 force constants by finite differences in our DFT code, 6 runs (64 to 69 atoms): 965 to 5,635 s each on 16 vCPUs (AMD EPYC, Intel Xeon, Intel Xeon 6975P-C).", "r²SCAN+rVV10 force constants by finite differences in our DFT code (5 atoms): 70 s on 8 vCPUs (AMD EPYC)."]}